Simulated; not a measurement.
{"formula": "BiSbO4", "space_group": "C2/c", "property": "the optical frequencies, with the atoms that move in each", "method": {"name": "lattice dynamics at Γ, starting from the crystal as relaxed in PBE", "program": "our DFT code", "run_in": "PBE", "as_run": ["Our DFT code calculated the vibrations at Γ by perturbation theory in PBE, for the relaxed crystal."], "in_general": "The harmonic frequencies at the zone centre of the primitive cell are calculated in the ground state's own method and magnetic order, for a metal or an insulator. They leave out the longitudinal shift, anharmonicity and the rest of the zone, so they can't show that a crystal is stable. Against 15 or more crystals' measurements, r²SCAN's and HSE06's highest frequency was typically 2 or 3% off, more if soft. Our DFT code gives the force constants, or VASP the forces on displaced atoms, from which our own scripts take them. The scripts impose the crystal's symmetry and the acoustic sum rule, and find the modes."}, "notes": ["Our DFT code calculated the vibrations at Γ by perturbation theory in PBE, for the relaxed crystal."], "structure": {"cell": {"a": 12.167, "b": 4.974, "c": 5.653, "beta": 103.47}, "sites": [["Bi", "4e", 0, 0.2353, 0.25], ["Sb", "4c", 0.25, 0.25, 0], ["O", "8f", 0.0965, 0.0903, 0.9608], ["O", "8f", 0.1859, 0.4806, 0.7021]], "relaxed_in": "PBE", "starting_structure": "a measured one from the Crystallography Open Database"}, "values": {"lowest_optical_vibration_at_Γ_in_cm⁻¹": 56, "highest_vibration_at_Γ_without_the_longitudinal_shift_in_cm⁻¹": 712}, "notes_on_the_results": {"notes": ["Optical vibrations at Γ in cm⁻¹, each with the element that has the largest share of its kinetic energy: 56 (99% Bi), 75 (44% Bi), 112 (47% Sb), 116 (99% O), 132 (98% Bi), 136 (95% Bi), 151 (43% O), 188 (67% O), 196 (77% Sb), 199 (98% O), 213 (98% O), 238 (77% O), 240 (83% O), 254 (75% Sb), 258 (75% Sb), 302 (75% O), 321 (100% O), 353 (90% O), 359 (92% O), 365 (100% O), 365 (99% O), 387 (54% O), 421 (100% O), 437 (100% O), 478 (92% O), 524 (100% O), 556 (100% O), 566 (95% O), 576 (93% O), 611 (95% O), 648 (96% O), 676 (100% O), 712 (100% O). In a polar crystal these are the transverse frequencies.", "Each element's frequency in cm⁻¹, if one of its atoms moved in every primitive cell, all in step, with the other atoms held, as a root mean square over sites and directions: Bi 117, Sb 245 and O 433. The root mean square of all the frequencies at Γ, with the three acoustic ones as zero, is 371 cm⁻¹."]}, "run_times": {"this_calculation": ["Our DFT code, PBE DFPT Γ-point phonons with their ground state (12 atoms, 100 k-points): 2.0 min on 16 vCPUs (AMD EPYC)."]}}